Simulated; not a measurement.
{"formula": "TaN", "space_group": "Fm-3m", "property": "dilute substitutional solute", "of": {"solute": "Ru"}, "method": {"name": "r²SCAN supercell, relaxed in a fixed cell and corrected for its strain", "program": "dft", "known_error": "In pure non-magnetic metals, plain r²SCAN missed 22 measured heats of solution by 0.13 eV on average and up to 0.5, 32 changes of volume by 0.6 Å³ and up to 3.8, with transition metals' the worst, and 18 bindings with a vacancy by 0.07 eV and up to 0.2, and all three heats at saturation were 0.3 to 0.7 eV too high; no compound was checked."}, "notes": ["One atom of Ru took the place of one of Ta or N in a supercell of 54 atoms that repeats every 9.3 Å, and the atoms were relaxed in the fixed cell. Each of two unlike sites was calculated.", "No site between the atoms was calculated. Each relaxation kept its starting symmetry, so a lower form with less would have been missed. Zero-point motion and the entropy of vibrations are left out.", "The values leave out spin–orbit coupling."], "structure": {"cell": {"a": 4.396}, "sites": [["Ta", "4a", 0, 0, 0], ["N", "4b", 0.5, 0.5, 0.5]], "relaxed_in": "r²SCAN", "starting_structure": "a calculated one from the Materials Project"}, "values": {"replaces": "Ta", "heat_of_solution_from_its_element_eV": 2.23, "chemical_potential_of_the_replaced_atom_for_that_heat_from_its_element_eV": -0.6, "heat_of_solution_at_saturation_eV": 2.51, "change_of_volume_Å3_per_solute_atom": -0.9, "strongest_binding_with_a_neighbouring_vacancy_that_is_not_rare_at_that_chemical_potential_eV": null}, "ground_state": {"method": "r²SCAN", "program": "dft", "energy_above_hull_meV_per_atom": 397, "magnetic_order": "none"}, "notes_on_the_results": {"notes": ["With a vacancy of N at 2.20 Å, a check fails. The crystal itself has a lower form, into which the defect lets it relax. With the atom put back, the supercell of 54 atoms relaxes to 41 meV per atom under the crystal, or 2.20 eV in all. There N has moved furthest, by 0.30 Å, and to within 0.1 Å the space group is I4mm. The electrons or holes that it frees crowd the bands of so small a supercell, which can make its energy far too high. So any figure below for the binding energy is only as calculated, and doesn't count as a value.", "Its heat of solution on Ta is 2.23 eV, counted from hcp Ru (space group P6_3/mmc). That is for the growth of the host that favours the solute most, with a chemical potential, counted from the element at 0 K, of −0.60 eV for Ta, in equilibrium with solid Ta₅N₆ from the Materials Project. It would be 3.78 eV on N, in the growth that favours each. At saturation the heat on Ta is 2.51 eV, with chemical potentials, counted from the elements at 0 K, of −0.28 eV for Ru and −0.60 eV for Ta, in equilibrium with solid Ta₅N₆ from the Materials Project and solid Ta₃Ru₅ (structure by analogy). That heat depends on how stable solid Ta₃Ru₅ really is, for which only a predicted structure was used. The higher that is, the less dissolves. The host lies 289 meV per atom above its competing phases, which set the chemical potentials. Its own atoms' are on average that much higher, and one element's may be several times that, which would shift the heats.", "Relaxing moves the nearest atoms: 6 N by 0.01 Å inwards on average. By the cell's stress and the host's bulk modulus, each atom of Ru would shrink the crystal by 0.9 Å³, or 9% of a mean atom's volume. The Ru has next to no moment.", "Its binding energy with a vacancy of N at 2.20 Å is 0.71 eV, so they attract. There the Ru, which is on Ta, moves 0.38 Å towards the empty site, which is 17% of the way. With other neighbours it is −0.32 eV for Ta at 3.11 Å. Each is counted from the solute and the vacancy in cells of their own, with every cell corrected for its strain. A lone vacancy takes −2.79 eV on N and −2.47 eV on Ta, in the growth for which the heat of solution is given. A kind that takes over 0.3 eV more than the cheapest is rare, and its binding doesn't count.", "With a vacancy of Ta at 3.11 Å, a check fails. The crystal itself has a lower form, into which the defect lets it relax. With the atom put back, the supercell of 54 atoms relaxes to 45 meV per atom under the crystal, or 2.43 eV in all. There Ta has moved furthest, by 0.28 Å, and to within 0.1 Å the space group is Imm2. That bears on no value, but does on any figure above for that site or pair.", "The remaining notes are on the crystal's structure and ground state.", "The crystal lies 397 meV per atom above another structure of this formula, a measured one (COD 2106407) in space group P-62m."]}, "run_times": {"this_property": ["Choice of a supercell: 3 s on 16 vCPUs (Intel Xeon).", "r²SCAN single point, 4 runs: from 3 s (2 atoms, 21×21×21 k-mesh) to 43 s (54 atoms, 7×7×7 k-mesh) on 4 vCPUs, summing to 55 s.", "r²SCAN single point, 18 runs: from 12 s (53 atoms, 3×3×3 k-mesh, spin-polarised) to 2.3 min (53 atoms, 7×7×7 k-mesh) on 16 vCPUs (AMD EPYC), summing to 14 min.", "r²SCAN relaxation in a fixed cell, 12 runs (3×3×3 k-mesh): from 11 s (54 atoms, 5 steps) to 68 s (53 atoms, 13 steps) on 16 vCPUs, summing to 5.8 min.", "Together these used 5.4 vCPU-hours.", "Its runs, timed or not, include those on the perfect crystal, but not any shared ones behind its elements' energies and its competing phases."]}}